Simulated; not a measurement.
{"formula": "RbNdP4O12", "space_group": "C2/c", "property": "elastic stiffness", "method": {"name": "r²SCAN, from the stresses under strains of about 1% with the atoms relaxed, at 0 K", "program": "our DFT code", "known_error": "In our tests of r²SCAN on semiconductors and insulators without moments, the bulk modulus was typically 6% from the measured one (167 crystals), and the shear modulus 4%, mostly too high (57)."}, "notes": ["The constants are the independent ones, in Voigt's notation, with x along a and y in the plane of a and b.", "The first three moduli are a polycrystal's, as Hill's means of Reuss's and Voigt's bounds, and they give the sound speeds and the Debye temperature. The hydrostatic bulk modulus is a single crystal's, in the limit of zero pressure. The minimum conductivity is Cahill's estimate of what vibrations alone would carry in the same solid fully disordered, at high temperature, and isn't the crystal's.", "An elastically stable crystal can still have unstable vibrations.", "With 4f held in the core, any softening from those electrons' order or their response to a strain is left out. In our tests on 19 such crystals of trivalent lanthanides, eight of them elements, the bulk modulus was typically 4% from the measured one.", "The remaining notes are on the crystal's structure and ground state.", "Nd is calculated as trivalent, with its 4f electrons held in the core, so their moment and levels are left out. Its PAW file is pslibrary's, regenerated with an added f projector that was set by agreement with VASP.", "The gap in r²SCAN is usually too narrow, but the 4f levels that are left out, above all Pr's and Tb's, can really lie inside a wide gap, and make the real one narrower still."], "values": {"bulk_modulus_GPa": 32.3, "shear_modulus_GPa": 28.0, "young_modulus_GPa": 65.2, "poisson_ratio": 0.16, "elastically_stable": true, "elastic_constants_GPa": {"C11": 81.3, "C12": 0.1, "C13": 12.9, "C22": 57.0, "C23": 25.6, "C33": 86.1, "C44": 33.5, "C55": 28.2, "C66": 23.1, "C15": -0.2, "C25": 4.3, "C35": 1.2, "C46": 7.8}, "density_g_per_cm3": 3.59, "hydrostatic_bulk_modulus_GPa": 31.2, "bulk_modulus_bounds_GPa": [31.2, 33.5], "shear_modulus_bounds_GPa": [26.7, 29.3], "universal_anisotropy_index": 0.58, "bulk_over_shear_modulus": 1.16, "young_moduli_along_x_y_z_GPa": [79.1, 48.7, 72.6], "linear_compressibilities_along_x_y_z_per_TPa": [11.4, 15.3, 5.39], "longitudinal_sound_speed_km_per_s": 4.41, "transverse_sound_speed_km_per_s": 2.79, "mean_sound_speed_km_per_s": 3.07, "debye_temperature_K": 379, "minimum_lattice_thermal_conductivity_W_per_m_K": 0.96}, "structure": {"cell": {"a": 7.905, "b": 12.802, "c": 10.685, "beta": 110.98}, "sites": [["Rb", "4e", 0, 0.1868, 0.25], ["Nd", "4e", 0, 0.8783, 0.25], ["P", "8f", 0.0388, 0.3339, 0.9922], ["P", "8f", 0.2167, 0.477, 0.441], ["O", "8f", 0.0624, 0.2528, 0.6064], ["O", "8f", 0.0674, 0.4316, 0.9098], ["O", "8f", 0.0977, 0.3753, 0.4376], ["O", "8f", 0.1488, 0.0089, 0.4208], ["O", "8f", 0.2066, 0.3037, 0.1049], ["O", "8f", 0.2234, 0.0318, 0.6749]], "relaxed_in": "r²SCAN", "starting_structure": "a measured one from the Crystallography Open Database"}, "ground_state": {"method": "r²SCAN", "program": "our DFT code", "energy_above_hull_meV_per_atom": 0, "magnetic_order_without_4f_moments": "none"}, "run_times": {"this_property": ["Our DFT code, r²SCAN relaxation in a fixed cell for the elastic constants, 9 runs (36 atoms, 45 k-points): from 23 s (5 steps) to 58 s (8 steps) on 16 vCPUs (AMD EPYC), summing to 6.2 min."]}}